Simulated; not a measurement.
{"formula": "Hf2MoIr", "space_group": "Fm-3m", "property": "Bader charges", "method": {"name": "r²SCAN, with Bader's analysis of the density", "program": "our DFT code", "known_error": "In our tests on over 100 crystals, our DFT code's and VASP's mean charges of an element differed by 0.01 e in the median, and by about 0.3 e at most, in perchlorates, where our DFT code's match a calculation with all the electrons."}, "notes": ["A Bader charge is not an oxidation state: in a salt it's usually smaller, and in an alloy it also counts how the atoms share the space.", "Our own script averages the atoms' charges, and gives any maximum of the density on a bond between two like atoms of a non-metal or metalloid to those atoms.", "Electrons between the atoms, as in an electride, count as an atom's unless the density has a maximum there.", "The values leave out spin–orbit coupling."], "caution": "The crystal's structure or ground state is in some doubt; see the notes after the results.", "values": {"mean_charges_e": {"Hf": 1.47, "Mo": -0.71, "Ir": -2.23}, "mean_basin_volumes_Å3": {"Hf": 13.1, "Mo": 19.3, "Ir": 24.3}}, "structure": {"cell": {"a": 6.537}, "sites": [["Hf", "8c", 0.25, 0.25, 0.25], ["Mo", "4a", 0, 0, 0], ["Ir", "4b", 0.5, 0.5, 0.5]], "relaxed_in": "r²SCAN", "starting_structure": "a calculated one from the Materials Project"}, "ground_state": {"method": "r²SCAN", "program": "our DFT code", "energy_above_hull_meV_per_atom": 12, "magnetic_order": "ferromagnetic", "kind_of_order_is_decided_in_this_method": false}, "notes_on_the_results": {"notes": ["The remaining notes are on the crystal's structure and ground state.", "The magnetic order is undecided, since the lowest states are too close to rank with confidence. DFT often gives a metal weak moments that the real one lacks, so this one's may not be real."]}, "run_times": {"this_property": ["Our DFT code, r²SCAN single point with Bader charges (4 atoms, 15×15×15 k-mesh, spin-polarised): 56 s on 4 vCPUs (AMD EPYC)."]}}